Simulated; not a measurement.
{"formula": "C6H6AgNO4", "space_group": "P2_1/c", "property": "spin–orbit splittings at the band edges", "method": {"name": "r²SCAN with spin–orbit coupling", "program": "dft", "known_error": "In our tests on 11 semiconductors with no atom heavier than tellurium, r²SCAN's split-off energies were typically 5% under the measured ones (in Carrier and Wei, arXiv:cond-mat/0403409), while its gaps are usually too narrow, and its spin splittings have had only one test against measurement (Sakano et al., arXiv:1205.3005)."}, "notes": ["The bands, and so the gap, were made self-consistent with spin–orbit coupling, with no atom moved.", "The crystal has an inversion, which with time reversal keeps every level twofold, so no band's spins are split.", "Coordinates of k are in the reciprocal axes of the conventional cell.", "The remaining notes are on the crystal's structure and ground state.", "r²SCAN+rVV10 puts Cu's and Ag's filled d levels too high, so such a compound's gap is typically 0.6 to 1.1 eV too narrow, and can close."], "caution": "The crystal's structure or ground state is in some doubt; see the notes after the results.", "structure": {"cell": {"a": 3.455, "b": 17.269, "c": 11.396, "beta": 93}, "sites": [["Ag", "4e", 0.1899, 0.0294, 0.4075], ["C", "4e", 0.1549, 0.708, 0.4484], ["C", "4e", 0.1487, 0.647, 0.9229], ["C", "4e", 0.2266, 0.635, 0.4065], ["C", "4e", 0.2344, 0.7269, 0.8817], ["C", "4e", 0.3951, 0.7379, 0.7733], ["C", "4e", 0.4621, 0.6884, 0.2336], ["O", "4e", 0.0139, 0.141, 0.481], ["O", "4e", 0.1691, 0.0824, 0.867], ["O", "4e", 0.2468, 0.5923, 0.8576], ["O", "4e", 0.4386, 0.5561, 0.2602], ["N", "4e", 0.3749, 0.6259, 0.2994], ["H", "4e", 0.0299, 0.7131, 0.5331], ["H", "4e", 0.021, 0.5887, 0.698], ["H", "4e", 0.1671, 0.5826, 0.4542], ["H", "4e", 0.3071, 0.0363, 0.8432], ["H", "4e", 0.4128, 0.1754, 0.3491], ["H", "4e", 0.4741, 0.6888, 0.7201]], "relaxed_in": "r²SCAN+rVV10", "starting_structure": "a measured one from the Crystallography Open Database"}, "values": {"r²SCAN_gap_without_the_coupling_eV": 2.01, "r²SCAN_gap_with_the_coupling_eV": 1.99, "valence_top_at": "near k = (0.28, 0, −0.5)", "conduction_bottom_at": "zone-boundary point k = (0.5, 0, 0)", "valence_spin_splitting_meV": 0, "valence_spin_splitting_coefficient_α_eV_Å": 0, "conduction_spin_splitting_meV": 0, "conduction_spin_splitting_coefficient_α_eV_Å": 0}, "ground_state": {"method": "r²SCAN+rVV10", "program": "dft", "energy_above_hull_meV_per_atom": 301, "magnetic_order": "none"}, "notes_on_the_results": {"notes": ["Without the coupling, neither edge is a threefold level that lies clear of the other bands, so no split-off energy is given.", "The remaining notes are on the crystal's structure and ground state.", "Its volume ends 6% smaller than in the measured structure from which it began.", "The crystal's strongest bonds, judged by their lengths, formed layers before its relaxation, and now form a three-dimensional network."]}, "run_times": {"this_property": ["r²SCAN single point, 2 runs (72 atoms): 12 s (16 k-points) and 24 s (72 k-points) on 16 vCPUs (AMD EPYC).", "r²SCAN single point with band energies, 2 runs (72 atoms, 16 k-points): 24 s (bands at 47 k-points) and 37 s (bands at 52 k-points) on 16 vCPUs (AMD EPYC).", "r²SCAN+SOC single point with band energies (72 atoms, 16 k-points, with a search for the band edges over many further k-points): 34 s on 16 vCPUs (AMD EPYC).", "Together these used 35 vCPU-minutes."]}}